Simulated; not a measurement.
{"formula": "KTe2I8", "space_group": "C2/m", "property": "plasma frequency and Fermi velocity", "method": {"name": "r²SCAN+rVV10", "program": "The DFT code and BoltzTraP2 26.3.1", "known_error": "In our tests on 28 metals, its plasma frequencies missed the measured ones by 13% in the median and were mostly too high, most of all in the magnets Fe and FeSn, at 1.7 and 2.6 times the measured."}, "notes": ["BoltzTraP2 interpolated the bands from 1074 irreducible k-points. The sums over the Fermi surface are at 300 K, without spin–orbit coupling. The plasma frequency is Drude's, unscreened. All electrons are taken to have one mean free path λ, which isn't calculated. Correlations that make electrons heavier are left out."], "caution": "Some of these results are doubtful; see the notes after them.", "structure": {"cell": {"a": 16.796, "b": 6.126, "c": 9.354, "beta": 105.15}, "sites": [["K", "2a", 0, 0, 0], ["Te", "4i", 0.3812, 0, 0.3138], ["I", "4i", 0.1098, 0, 0.6859], ["I", "4i", 0.2159, 0, 0.3214], ["I", "4i", 0.3568, 0, 0.0017], ["I", "4i", 0.431, 0, 0.658]], "relaxed_in": "r²SCAN+rVV10", "starting_structure": "a calculated one from the Alexandria database"}, "values": {"plasma_frequency_eV": 2.86, "rms_fermi_velocity_1e5_m_per_s": 12.2, "resistivity_times_mean_free_path_1e-16_ohm_m2": 73.3, "lowest_plasma_frequency_eV": 0.16, "highest_plasma_frequency_eV": 4.96, "resistivity_times_mean_free_path_along_best_axis_1e-16_ohm_m2": 24.5, "resistivity_times_mean_free_path_along_worst_axis_1e-16_ohm_m2": null}, "ground_state": {"method": "r²SCAN+rVV10", "program": "dft", "energy_above_hull_meV_per_atom": 37, "magnetic_order": "none"}, "notes_on_the_results": {"notes": ["The plasma frequency is 4.96 eV along b, 0.20 at 6° from a and 0.16 at 6° from the normal to the ab plane, with a root mean square of 2.86. On their own k-mesh, these sums have 0.089 states per eV and atom at the Fermi level.", "The resistivity times λ is 24.5 × 10⁻¹⁶ Ω m² along b, 14000 at 5° from a and 22000 at 5° from the normal to the ab plane, with a harmonic mean of 73.3. A product of over 999 isn't given as a value, since it is only rough, and the k-mesh's noise can make it far too low.", "A plasma frequency under 0.2 eV may be mostly the k-mesh's noise.", "Its free electrons move almost only along one direction. Such a metal often opens a gap by a Peierls distortion, which needs a larger cell or less symmetry than the relaxation allows.", "The remaining notes are on the crystal's structure and ground state.", "The crystal's relaxation moved far from the starting structure.", "The crystal's strongest bonds, judged by their lengths, formed layers before its relaxation, and now form a three-dimensional network.", "In our runs, under 1% of the halogen-rich crystals that began from a measured structure were metals without moments. So the real crystal may distort, split its valences or take moments, and have a gap, though HSE06 seldom opened one in such a metal's own structure."]}, "run_times": {"this_property": ["r²SCAN+rVV10 single point with band energies, 7 runs (11 atoms, 120 k-points): from 27 s (bands at 57 k-points) to 78 s (bands at 1,074 k-points) on 16 vCPUs (Intel Xeon), summing to 6.0 min.", "BoltzTraP2, band interpolation and Boltzmann transport, 4 runs (11 atoms, 2 bands): from 3 s (57 irreducible k-points) to 11 s (1,074 irreducible k-points) on 4 vCPUs (Intel Xeon), summing to 23 s.", "Together these used 98 vCPU-minutes."]}}